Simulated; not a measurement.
{"formula": "Mg2HgCdSe4", "space_group": "I-42m", "property": "point defect", "of": {"defect": "Li on Mg's site"}, "method": {"name": "HSE06 supercell at one k-point, with the atoms held where r²SCAN+rVV10 left them after a search in PBEsol, and corrected for its size", "program": "VASP 6.6.1, with our DFT code for the band gap and the permittivities, and pydefect 0.10.1 for the correction", "known_error": "Only two deep acceptors' levels were checked, which were 0.06 and 0.13 eV deeper than measured; it binds localised holes less deeply than our study in r²SCAN, by up to 2 eV in the widest gaps."}, "notes": ["Charges from +1 to −1 were calculated, in a supercell of 48 atoms whose images lie 11.3 Å apart. There, at one mean-value k-point, away from Γ, VASP relaxed ten defect structures with PBEsol, and then, with r²SCAN+rVV10, the best at each charge that the defect held. A relaxation stops, often at its first step in the second functional, once it is predicted to gain under 4 meV more in the first or 8 meV in the second, and that gain is counted. One that runs out of steps may have up to 50 meV left. The size correction (after Kumagai and Oba) uses a static permittivity of 9.5 to 10.3 by axis.", "This Li has no valence electron left to give once the defect's charge is −1, so at +1 the further holes are on the host's atoms. Only the nearest neighbours are listed, so longer bonds may be left out.", "The remaining notes are on the crystal's structure and ground state.", "The gap in r²SCAN+rVV10 is typically 20 to 30% too narrow, by our tests.", "With spin–orbit coupling a gap in r²SCAN+rVV10 is usually too narrow, so it needn't be nearer the real one than the gap without."], "values": {"host_band_gap_eV": 1.98, "stable_charges": [1, -1], "transition_levels": [{"charges": "+1/-1", "above_valence_band_eV": 0.42, "below_conduction_band_eV": 1.56}]}, "structure": {"cell": {"a": 6.047, "c": 11.946}, "sites": [["Mg", "4d", 0, 0.5, 0.25], ["Hg", "2a", 0, 0, 0], ["Cd", "2b", 0, 0, 0.5], ["Se", "8i", 0.2481, 0.2481, 0.3686]], "relaxed_in": "r²SCAN+rVV10", "starting_structure": "a calculated one from the Alexandria database"}, "ground_state": {"method": "r²SCAN+rVV10", "program": "our DFT code", "energy_above_hull_meV_per_atom": 26, "magnetic_order": "none"}, "notes_on_the_results": {"notes": ["VASP then ran HSE06 on three of the defect's structures and on the perfect cell, with the atoms held. Those are the states that were stable in r²SCAN or might become so, and the hybrid hasn't tested any other charge. The valence-band top is the perfect cell's highest level, moved by r²SCAN's step from its k-point to the true top, and the gap of 2.0 eV is HSE06's by our DFT code. These values leave out spin–orbit coupling, which narrows the ground state's gap by 0.11 eV.", "As the Fermi level rises through the gap, the defect's charge goes from +1 to −1. (+1/−1) lies 0.42 eV above the valence-band top and 1.56 eV below the conduction-band bottom. It takes more than one electron at once (negative U), and there the charge 0 lies 0.27 eV higher.", "Counting from the valence-band top, the study from r²SCAN+rVV10's energies, in the same gap, has (+1/0) unsettled at 0.12 eV; (0/−1) at 0.38 eV. That study's energy at a charge of 0 isn't plain r²SCAN's, whose self-interaction tends to spread a carrier. The trapped hole's energy is taken from its orbital, as calculated in the same structure without that carrier.", "At a charge of −1, it has 4 Se at 2.49 to 2.51 Å, where Mg had 4 Se at 2.56 Å. At a charge of +1, it has 4 Se at 2.38 to 2.53 Å, where Mg had 4 Se at 2.56 Å, and lies 0.5 Å off the site, and 2 Se atoms have moved 0.9 Å off their sites, and two Se have formed a bond of 2.42 Å.", "With self-interaction taken out, the study in r²SCAN traps a hole 0.38 eV from the valence-band top, at a charge of 0. Methods can differ by half an eV or more on such a carrier, even on one structure."]}, "run_times": {"this_property": ["Our DFT code, r²SCAN single point, 2 runs (8 atoms): 9 s (75 k-points) and 14 s (200 k-points) on 4 vCPUs (AMD EPYC).", "Our DFT code, r²SCAN single point with band energies, 2 runs (8 atoms, 75 k-points): 8 s (bands at 3 k-points) and 26 s (bands at 49 k-points) on 4 vCPUs (AMD EPYC).", "Our DFT code, HSE06 single point with band energies (8 atoms, 75 k-points, bands at 1 k-point): 48 s on 16 vCPUs (AMD EPYC).", "Our DFT code, r²SCAN single point with band energies (8 atoms, 5×5×5 k-mesh, bands at 4 k-points): 7 s on 4 vCPUs (Intel Xeon 6975P-C).", "Our DFT code, r²SCAN DFPT Γ-point phonons, permittivity and Born charges with their ground state (8 atoms, 75 k-points, 7×7×7 k-mesh for the density and further k-points of its own for the field's response): 2.9 min on 4 vCPUs (Intel Xeon Platinum 8488C).", "pydefect, finite-size charge corrections, 14 runs: 2 to 3 s each on 4 vCPUs (AMD EPYC), summing to 31 s.", "Its runs, timed or not, include those on the perfect crystal, and the semilocal search for the defect's structures."]}}